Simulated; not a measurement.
{"formula": "GaS", "space_group": "P6_3/mmc", "property": "sound speeds, the Debye temperature, and rough estimates of the thermal conductivity", "method": {"name": "Christoffel's equation for sound, starting from the crystal as relaxed in BEEF-vdW", "program": "VASP 6.6.1", "run_in": "BEEF-vdW", "by_quantity": ["Debye temperature, longitudinal speed of sound, transverse speed of sound: BEEF-vdW, from the elastic constants"], "in_general": "The elastic constants, from strained cells in the ground state's own method, give the speeds and the Debye temperature. Cahill's model gives the conductivity of a glass, and Slack's formula a rough one for the crystal, with no scattering calculated and the anharmonicity guessed from Poisson's ratio. In our test on 51 measured crystals, with r²SCAN's elastic constants, Slack's was typically off by a factor of 2.6, either way. The ground state's own program gives the stresses. Our own scripts fit the elastic constants to them, and apply the published formulas."}, "values": {"longitudinal_sound_speed_of_a_polycrystal_in_km/s": 3.59, "shear_sound_speed_of_a_polycrystal_in_km/s": 2.02, "Debye_mean_of_the_sound_speeds_in_km/s": 1.81, "highest_sound_speed_in_any_direction_in_km/s": 5.26, "lowest_sound_speed_in_any_direction_in_km/s": 1.0, "acoustic_impedance_of_a_polycrystal_in_MRayl": 12.7, "Debye_temperature_from_the_elastic_constants_in_K": 188, "least_lattice_thermal_conductivity_at_300_K_by_Cahill's_model_in_W/(m_K)": 0.49, "lattice_thermal_conductivity_at_300_K_by_Slack's_formula_in_W/(m_K)": 1.0}, "structure": {"cell": {"a": 3.658, "c": 16.465}, "sites": [["Ga", "4f", "1/3", "2/3", 0.1744], ["S", "4f", "1/3", "2/3", 0.6088]], "relaxed_in": "BEEF-vdW", "starting_structure": "a measured one from the Crystallography Open Database"}, "notes_on_the_results": {"notes": ["Sound, from the elastic constants by VASP's BEEF-vdW: in a polycrystal 3.59 km/s lengthwise and 2.02 in shear, from a bulk modulus of 26.3 GPa, a shear modulus of 14.5 GPa and a density of 3.54 g/cm³. Its acoustic impedance is 12.7 MRayl.", "The three waves' speeds in km/s are 5.26, 3.25 and 1.00 along a; 2.74, 1.00 and 1.00 along c. Over all directions they range from 1.00 to 5.26.", "Debye temperature: 188 K, from a mean speed of 1.81 km/s, which is over the single crystal's directions and weights the slowest waves most.", "Cahill's model gives 0.49 W/(m K) at 300 K for the conductivity that its lattice would have as a glass, which is roughly the least that it could have.", "Slack's formula gives 1 W/(m K) at 300 K, for 8 atoms in the primitive cell and a Grüneisen parameter of 1.59, which is only guessed from Poisson's ratio, 0.27. No scattering of phonons was calculated."]}, "run_times": {"this_calculation": ["The learned potential PET-OMat, finite-difference Hessian to precondition DFT's relaxation, 5 runs (8 atoms): 9 to 12 s each on 4 vCPUs (AMD EPYC), summing to 53 s.", "VASP, BEEF-vdW relaxation in a fixed cell for the elastic constants, 5 runs (8 atoms, 128 k-points): from 81 s (2 steps) to 4.5 min (3 steps) on 16 vCPUs, summing to 13 min.", "Together these used 3.5 vCPU-hours."]}}